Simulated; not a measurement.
{"material": "amorphous Si₃₄Ga₂₀Te₃₀Se₁₆", "nominal_atomic_percent": {"Ga": 20.0, "Se": 16.0, "Si": 34.0, "Te": 30.0}, "how_its_cells_were_made": "A learned potential (a NEP) cooled 6 melts of about 100 atoms (starting temperature 1200 K) at 0.7 K/ps, under 0.3 GPa, and another, PET-MAD, annealed them. VASP, in r²SCAN+rVV10 without spin, then relaxed each glass's atoms and volume at 0 K. The melts were cooled under a load, which was chosen to bring six trial glasses near their measured densities. So fast a quench leaves more disorder than a real glass has, and the composition may really crystallise or unmix.", "cell": "Number 3 of 6. One cell's values scatter about the glass's.", "atoms_in_the_cell": {"Ga": 20, "Se": 16, "Si": 34, "Te": 30}, "structure": {"method": "A learned potential's quench, last relaxed in r²SCAN+rVV10 by our DFT code.", "cubic_cell_side_angstrom": 14.115, "positions_angstrom": {"Ga": [[10.04, 1.15, 4.97], [10.37, 5.44, 5.7], [11.08, 7.79, 12.78], [6.32, 4.17, 14.02], [9.07, 5.15, 11.13], [3.26, 10.4, 6.41], [9.19, 2.6, 8.22], [13.59, 1.85, 7.6], [5.09, 7.56, 4.57], [3.55, 4.98, 9.95], [3.23, 1.43, 7.54], [4.71, 1.55, 4.45], [5.12, 0.89, 0.47], [7.35, 11.97, 13.91], [0.3, 5.3, 7.35], [1.32, 2.33, 4.13], [1.65, 2.14, 11.08], [5.82, 9.99, 2.33], [9.67, 9.36, 6.46], [8.08, 1.75, 1.75]], "Se": [[0.74, 0.59, 12.93], [10.42, 11.28, 5.09], [3.95, 9.64, 0.97], [7.88, 11.26, 2.22], [8.26, 0.62, 9.32], [13.99, 3.43, 5.73], [0.52, 9.26, 13.94], [4.98, 8.83, 10.88], [13.97, 1.81, 2.29], [12.07, 10.29, 10.78], [9.11, 3.21, 5.86], [0.84, 10.98, 6.11], [4.0, 2.94, 11.41], [11.34, 4.81, 3.53], [10.11, 7.36, 10.49], [7.13, 1.92, 13.56]], "Si": [[3.93, 4.03, 13.52], [5.15, 12.91, 13.52], [3.35, 11.62, 0.1], [0.57, 12.54, 11.9], [1.36, 1.01, 8.99], [11.03, 11.84, 13.8], [1.8, 10.73, 12.73], [1.52, 0.91, 1.04], [1.34, 9.08, 9.43], [11.85, 8.93, 7.48], [8.92, 12.99, 7.99], [3.52, 12.05, 9.98], [11.26, 12.99, 8.24], [1.13, 5.33, 9.7], [8.73, 7.56, 3.02], [4.74, 6.59, 11.43], [13.48, 7.68, 12.66], [11.97, 5.41, 7.57], [12.4, 12.24, 11.91], [2.97, 9.94, 10.87], [10.01, 9.69, 13.76], [9.79, 5.63, 2.12], [0.47, 11.09, 8.46], [9.48, 9.54, 1.94], [3.33, 2.4, 0.93], [1.37, 12.91, 9.7], [12.29, 10.91, 8.59], [13.71, 8.86, 5.98], [11.27, 10.36, 3.21], [12.04, 7.18, 9.1], [0.01, 7.33, 10.34], [10.89, 5.76, 14.11], [8.8, 7.34, 5.4], [1.27, 7.18, 6.13]], "Te": [[4.51, 12.23, 7.71], [7.87, 9.89, 12.53], [12.5, 12.01, 1.75], [7.06, 6.3, 12.63], [3.54, 3.62, 3.19], [5.9, 1.81, 6.81], [6.33, 7.42, 2.16], [12.96, 8.48, 3.62], [3.04, 8.09, 7.75], [10.35, 0.82, 2.43], [3.05, 6.37, 13.34], [12.3, 0.0, 6.18], [6.12, 0.14, 2.81], [11.79, 0.1, 10.43], [2.52, 7.24, 3.94], [3.8, 4.05, 7.36], [7.96, 13.68, 5.73], [9.33, 13.59, 13.3], [7.51, 4.25, 2.36], [8.32, 10.59, 8.46], [0.03, 4.02, 11.56], [11.69, 3.25, 8.93], [13.39, 6.0, 0.51], [6.61, 6.35, 6.25], [2.5, 0.27, 5.24], [7.58, 4.3, 9.28], [2.18, 12.8, 2.01], [10.33, 3.67, 12.83], [5.36, 13.35, 11.04], [5.42, 10.22, 4.93]]}}, "density": {"method": "The volume that VASP's r²SCAN+rVV10 gave after the learned potential's quench.", "known_error": "It was about 4% under the measured density in 32 chalcogenide glasses and films.", "g_per_cm3": 4.39}, "thermal_conductivity": {"method": "Calculated by the harmonic theory of Allen and Feldman, in r²SCAN+rVV10 without spin, by our plane-wave PAW DFT code. That relaxed the cell's atoms again at its volume, to 0.003 eV/Å, and found its force constants by perturbation theory, at 420 eV and Γ. They were interpolated to 4×4×4 wavevectors, with the long-ranged forces of the Born charges. A mode's diffusivity sums its couplings to the others by the heat flux, and we gave that sum's delta function a Gaussian's standard deviation of 0.51 meV, which is four spacings of the lower half of the modes. The modes have Bose–Einstein statistics, and the structure is frozen at every temperature. Anharmonicity, the long free paths of sound waves, any electrons' heat and a film's interfaces are left out.", "known_error": "It usually reads low, and it failed its check on changes. For about 35 chalcogenide glasses and films at room temperature, it gave a median of about 0.75 of the measured value, and 0.6 to 1.15 for eight in ten. Most bulk selenides read about 0.7, as did Ge₂Sb₂Te₅, the best-measured film, while one laboratory's films and two Te-rich glasses mostly read high. It followed the changes among bulk Ge–Ga–Se glasses, but among like tellurides it did worse than assuming none. Other temperatures are unchecked, and many such glasses soften or crystallise below 600 K.", "at_300_k_w_per_m_k": 0.185, "along_x_y_and_z_at_300_k_w_per_m_k": [0.174, 0.192, 0.188], "by_temperature_w_per_m_k": {"100 K": 0.16, "150 K": 0.173, "200 K": 0.18, "250 K": 0.183, "300 K": 0.185, "400 K": 0.187, "500 K": 0.188, "600 K": 0.189}}, "dielectric_response": {"method": "Perturbation theory in r²SCAN+rVV10 by our DFT code, on one shifted k-point, with the ions' part from the harmonic modes at Γ. One soft mode can dominate that part in a cell.", "known_error": "These weren't checked against measurements, and defect levels in a quenched cell's gap can inflate them. In 99 chalcogenide cells the electronic constant was a median 6% above that of a method in VASP, and the static one 9%. In this cell, the program warned that the k-points may be too few for this response.", "electronic_dielectric_constant": 10.0, "static_dielectric_constant": 13.4, "mean_born_charges_e": {"Ga": 2.08, "Se": -1.82, "Si": 0.77, "Te": -1.29}}, "run_times": ["r²SCAN+rVV10 relaxation, perturbation theory with a field and Allen–Feldman sums in our DFT code (100 atoms): 2,312 s on 16 vCPUs (AMD EPYC)."]}